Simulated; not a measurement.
{"material": "amorphous Hf₉₁La₉ oxide", "family": "amorphous high-κ oxides", "design": {"base": "Hf", "second": "La", "second_percent": 9, "third": null, "third_percent": 0, "fourth": null, "fourth_percent": 0, "nitrogen": 0}, "nominal_atomic_percent": {"Hf": 30.8, "La": 3.05, "O": 66.16}, "method": "One cell of this glass, which learned potentials quenched from the melt and DFT then relaxed. One cell's values scatter about the glass's. Springs kept the hot anions from pairing. So fast a quench leaves more disorder than a real glass has, and the composition may really crystallise or unmix. VASP then calculated the cells in r²SCAN+rVV10 at one k-point, without spin. A cell counts as relaxed if no force is over 0.15 eV/Å. A learned potential proposes how the ions follow a strain or a field, and directions in which it slides are pinned. That can leave one cell's modulus a fifth too high. The moduli are Voigt's averages, an upper bound. Neighbours are counted within 1.32 times the cation's usual distance to its three nearest anions, and their means are over the cations. The mean bond length averages each kind of bond's median. The formation energy is from the elements' crystals and molecules, whose runs had their own cutoff and k-meshes, with no correction. The electrons' responses are plain r²SCAN's. The spectrum is of independent electrons on a finer mesh, with the empty bands raised by HSE06's shift. Tauc's line is fitted where α is 30,000 to 200,000 per cm, and no gap is given where it ends well below the cells' lowest transitions. The index is at 633 nm, from ε∞ in a finite field, with that spectrum's dispersion.", "check_against_measurements": {"summary": "Against measurements on dense films and bulk glasses of oxides and oxynitrides, this method's mean error, and its root-mean-square error in a change, were: density 1% low and 5% (45 cases); Young's modulus 18% low and 21% (29 cases); index 1% high and 3% (34 cases); dielectric constant κ 3% low and 37% (76 cases); Tauc gap 13% low and 23% (31 cases, and 1 with no value). Over amorphous materials of all sorts, they were 1% high and 2% for 50 bond lengths, and 1% high and 13% for 53 coordination numbers. No formation energy or thermal conductivity was compared.", "properties": {"density": {"bar": "met", "least_change_taken_as_resolved": "12%"}, "Young's modulus": {"bar": "missed, with an error in a change of 21% (23% among films), against a bar of 11% and 64% for predicting no change", "least_change_taken_as_resolved": "26%"}, "refractive index": {"bar": "missed, with an error in a change of 4.1% among films, against a bar of 3.5% and 19% for predicting no change", "least_change_taken_as_resolved": "7%"}, "dielectric constant κ": {"bar": "missed, with an error in a change of 37% (45% among films), against a bar of 15% and 90% for predicting no change", "least_change_taken_as_resolved": "57%"}, "Tauc gap": {"bar": "missed, with an error in a change of 23%, against a bar of 9% and 39% for predicting no change", "least_change_taken_as_resolved": "26%"}, "mean bond length": {"bar": "missed, with an error in a change of 2.7% among films, against a bar of 2% and 22% for predicting no change", "least_change_taken_as_resolved": "4%"}, "mean coordination number": {"bar": "missed, with an error in a change of 13% (15% among films), against a bar of 10% and 69% for predicting no change", "least_change_taken_as_resolved": "17%"}}}, "atoms_in_the_cell": {"Hf": 31, "La": 2, "O": 65}, "density_g_per_cm3": 9.268, "youngs_modulus_gpa": 148.872, "mean_coordination": 6.424, "mean_bond_length_angstrom": 2.121, "formation_energy_ev_per_atom": -3.757, "static_dielectric_constant": 19.676, "refractive_index": 2.083, "tauc_gap_ev": 5.668, "bulk_modulus_gpa": 140.449, "shear_modulus_gpa": 56.249, "electronic_dielectric_constant": 4.221, "hse06_gap_between_levels_at_gamma_ev": 5.64, "failures": [], "structure_from_the_learned_potential": {"cubic_cell_side_angstrom": 10.743, "positions_angstrom": {"Hf": [[5.195, 0.947, 6.271], [3.631, 7.011, 9.404], [0.497, 9.287, 8.897], [4.685, 8.032, 1.642], [2.004, 8.732, 3.436], [7.895, 2.178, 5.263], [5.165, 1.94, 0.752], [10.069, 8.398, 6.037], [2.186, 0.21, 1.214], [8.692, 5.331, 4.538], [1.778, 5.603, 3.892], [7.089, 10.476, 1.7], [5.545, 5.01, 0.6], [3.851, 8.006, 6.233], [10.234, 1.629, 0.081], [5.113, 5.641, 3.98], [4.922, 10.143, 9.121], [3.401, 2.864, 3.537], [0.336, 7.431, 0.787], [9.768, 5.835, 7.96], [7.815, 7.443, 2.289], [10.175, 10.424, 2.841], [2.634, 2.001, 8.863], [9.921, 2.752, 7.759], [2.387, 5.0, 7.167], [10.556, 2.919, 3.206], [9.153, 4.91, 0.409], [7.882, 7.738, 9.855], [6.761, 9.037, 4.878], [2.218, 4.503, 0.334], [8.094, 10.574, 8.047]], "La": [[1.635, 0.662, 5.634], [6.189, 4.879, 7.419]], "O": [[0.451, 4.45, 7.354], [2.247, 5.487, 9.169], [9.589, 6.434, 5.991], [9.751, 6.621, 9.891], [9.181, 1.311, 9.141], [8.298, 9.259, 6.399], [2.003, 6.507, 5.709], [6.059, 0.272, 10.723], [6.216, 2.7, 6.253], [9.35, 4.057, 9.267], [6.695, 4.984, 4.984], [5.222, 9.6, 6.149], [0.006, 8.955, 4.271], [6.278, 0.672, 8.071], [1.518, 2.659, 4.331], [5.328, 5.884, 9.523], [6.193, 1.317, 2.347], [8.304, 9.56, 3.162], [8.619, 3.359, 3.827], [8.804, 5.687, 2.453], [2.117, 4.189, 2.371], [3.3, 9.417, 1.98], [9.655, 3.169, 1.27], [8.707, 3.905, 6.509], [1.279, 2.85, 10.276], [3.519, 4.61, 4.805], [1.637, 10.728, 3.39], [6.834, 0.446, 5.033], [3.611, 0.744, 10.3], [5.864, 9.083, 3.022], [5.926, 6.417, 2.25], [8.935, 1.272, 6.7], [6.556, 3.369, 0.277], [3.44, 1.65, 1.939], [4.033, 6.238, 7.377], [0.159, 7.544, 7.758], [1.593, 8.032, 10.077], [0.391, 5.38, 0.737], [0.306, 9.94, 7.042], [9.273, 9.28, 9.238], [9.888, 1.212, 4.133], [6.739, 8.509, 0.798], [0.971, 0.182, 10.14], [3.61, 6.235, 0.699], [6.728, 9.07, 8.816], [10.724, 4.786, 4.134], [3.617, 8.679, 8.137], [1.003, 1.845, 7.693], [7.447, 6.028, 0.289], [4.42, 8.61, 10.472], [3.54, 7.105, 3.402], [3.655, 0.606, 7.706], [2.59, 9.186, 5.291], [3.963, 3.531, 10.648], [0.555, 1.366, 1.815], [8.988, 0.368, 1.18], [4.891, 4.059, 2.566], [0.741, 9.343, 1.605], [1.048, 7.03, 2.692], [3.844, 1.495, 4.929], [7.926, 7.336, 4.298], [9.217, 8.09, 1.008], [3.434, 3.386, 7.675], [5.48, 7.296, 5.268], [7.811, 6.427, 8.19]]}}, "structure_relaxed_by_dft": {"cubic_cell_side_angstrom": 10.707, "positions_angstrom": {"Hf": [[5.197, 0.958, 6.261], [3.572, 6.999, 9.371], [0.54, 9.26, 8.855], [4.674, 8.014, 1.63], [2.005, 8.705, 3.425], [7.905, 2.151, 5.225], [5.147, 1.937, 0.756], [10.059, 8.352, 6.018], [2.173, 0.212, 1.212], [8.659, 5.306, 4.53], [1.765, 5.581, 3.859], [7.061, 10.446, 1.711], [5.525, 5.004, 0.581], [3.841, 8.015, 6.228], [10.194, 1.612, 0.079], [5.085, 5.63, 3.952], [4.9, 10.111, 9.082], [3.387, 2.845, 3.532], [0.316, 7.408, 0.791], [9.752, 5.81, 7.946], [7.784, 7.426, 2.292], [10.137, 10.387, 2.843], [2.686, 2.051, 8.864], [9.907, 2.735, 7.725], [2.379, 4.99, 7.104], [10.522, 2.916, 3.177], [9.104, 4.886, 0.408], [7.86, 7.72, 9.824], [6.746, 8.992, 4.887], [2.193, 4.492, 0.326], [8.084, 10.533, 8.022]], "La": [[1.642, 0.676, 5.637], [6.138, 4.852, 7.394]], "O": [[0.457, 4.43, 7.303], [2.218, 5.442, 9.127], [9.558, 6.4, 5.987], [9.718, 6.592, 9.88], [9.138, 1.302, 9.111], [8.286, 9.209, 6.378], [1.962, 6.516, 5.663], [6.032, 0.267, 10.706], [6.225, 2.687, 6.238], [9.332, 4.034, 9.23], [6.656, 4.963, 4.957], [5.23, 9.557, 6.213], [0.015, 8.91, 4.248], [6.27, 0.684, 8.065], [1.511, 2.66, 4.334], [5.286, 5.856, 9.474], [6.18, 1.339, 2.357], [8.271, 9.517, 3.176], [8.582, 3.354, 3.781], [8.776, 5.671, 2.433], [2.078, 4.145, 2.364], [3.289, 9.389, 1.961], [9.61, 3.151, 1.262], [8.706, 3.874, 6.445], [1.271, 2.826, 10.256], [3.5, 4.601, 4.801], [1.628, 10.697, 3.376], [6.815, 0.425, 5.024], [3.597, 0.728, 10.271], [5.839, 9.053, 3.026], [5.906, 6.392, 2.234], [8.93, 1.246, 6.678], [6.536, 3.362, 0.242], [3.427, 1.643, 1.934], [3.985, 6.259, 7.356], [0.183, 7.509, 7.747], [1.602, 7.98, 10.06], [0.385, 5.35, 0.739], [0.304, 9.91, 7.008], [9.268, 9.237, 9.197], [9.839, 1.218, 4.13], [6.708, 8.489, 0.805], [0.955, 0.163, 10.124], [3.591, 6.19, 0.692], [6.707, 9.041, 8.794], [10.677, 4.779, 4.109], [3.515, 8.688, 8.126], [1.037, 1.858, 7.698], [7.403, 6.011, 0.28], [4.416, 8.568, 10.423], [3.529, 7.069, 3.372], [3.656, 0.636, 7.69], [2.601, 9.182, 5.266], [3.918, 3.47, 10.533], [0.546, 1.363, 1.822], [8.954, 0.356, 1.185], [4.839, 4.048, 2.521], [0.73, 9.31, 1.602], [1.049, 7.006, 2.667], [3.845, 1.479, 4.906], [7.901, 7.3, 4.301], [9.169, 8.085, 1.005], [3.476, 3.41, 7.606], [5.449, 7.271, 5.243], [7.791, 6.39, 8.17]]}}, "run_times": ["melt and quench on the learned potential PET-MAD-S 1.6 (with VASP's single points, to correct its pressure), 4 runs (98 to 103 atoms): 4,750 to 7,299 s each on 4 vCPUs (AMD EPYC, Intel Xeon).", "r²SCAN+rVV10 relaxation in VASP, 6 runs (98 to 103 atoms): 359 to 876 s each on 16 vCPUs (AMD EPYC, Intel Xeon).", "r²SCAN response to a field in VASP, 4 runs (98 to 103 atoms): 1,762 to 3,526 s each on 16 vCPUs (AMD EPYC).", "r²SCAN+rVV10 force constants in VASP, 4 runs (98 to 103 atoms): 823 to 1,433 s each on 16 vCPUs (AMD EPYC).", "r²SCAN+rVV10 elastic constants in VASP, 6 runs (98 to 103 atoms): 1,041 to 3,872 s each on 16 vCPUs (AMD EPYC, Intel Xeon).", "HSE06 levels in VASP, 4 runs (98 to 103 atoms): 234 to 376 s each on 16 vCPUs (AMD EPYC, Intel Xeon).", "r²SCAN optical spectrum in VASP, 4 runs (98 to 103 atoms): 784 to 1,416 s each on 16 vCPUs (AMD EPYC, Intel Xeon).", "melt and quench on the learned potential PET-MAD-S 1.6, 2 runs (100 atoms): 3,372 to 4,502 s each on 4 vCPUs (Intel Xeon)."]}